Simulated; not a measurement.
{"formula": "Sr3AlSb3", "space_group": "Cmce", "property": "Seebeck coefficient against doping and temperature", "of": {"carriers": "electrons"}, "method": {"name": "Boltzmann equation at a constant relaxation time, on r²SCAN's bands with spin–orbit coupling and without rVV10", "program": "The DFT code and BoltzTraP2 26.3.1", "known_error": "In our tests on 18 doped crystals with gaps under 1 eV in r²SCAN, it missed 76 measured coefficients by 24 μV/K in the median, and nine in ten by under 100. Our checks add no k-points between the lines that a note describes, so a value can occasionally be off by several times what they show, above all where many bands cross near an edge, as in a supercell."}, "notes": ["Each mass is that of one parabolic band with as many electrons and the same conductivity or Seebeck coefficient. Those are of the electrons alone, and count the undoped crystal's own among them.", "The values without an axis are for grains of all orientations side by side.", "While one sign of carrier conducts, the coefficient depends on how the relaxation time changes with energy, and not on its length. The second set of values has scattering in proportion to the density of states, which in doped crystals missed measurements by more, nearly always falling short, and sometimes had the wrong sign.", "Doping only moves the Fermi level in the static crystal's bands, which is crude at 10²¹ per cm³. Phonon drag and polarons are left out, and whether the crystal can be so doped or so heated isn't calculated.", "The remaining notes are on the crystal's structure and ground state.", "Without spin–orbit coupling, a narrow gap in r²SCAN+rVV10 of a compound of Sb, Te, Hg or Tl can be too wide as well as too narrow.", "With spin–orbit coupling a gap in r²SCAN+rVV10 is usually too narrow, so it needn't be nearer the real one than the gap without."], "caution": "Some of these results are doubtful; see the notes after them.", "values": {"net_doping_per_cm3": [1e+18, 1e+19, 1e+20, 1e+21], "seebeck_coefficient_microvolt_per_K": {"300 K": [-398, -209, -76, -35], "600 K": [-503, -315, -155, -62], "900 K": [-216, -378, -216, -84]}, "seebeck_coefficient_with_scattering_by_density_of_states_microvolt_per_K": {"300 K": [-345, -158, -21, -16], "600 K": [-429, -237, -65, -29], "900 K": [-271, -287, -114, -35]}, "seebeck_coefficient_by_axis_microvolt_per_K": {"a": {"300 K": [-398, -209, -70, -27], "600 K": [-493, -305, -140, -48], "900 K": [-161, -358, -197, -73]}, "b": {"300 K": [-400, -211, -75, -42], "600 K": [-503, -314, -152, -73], "900 K": [-228, -379, -217, -97]}, "c": {"300 K": [-396, -207, -82, -32], "600 K": [-510, -323, -168, -58], "900 K": [-239, -388, -225, -78]}}, "conductivity_over_relaxation_time_1e18_per_ohm_m_s": {"300 K": [0.056, 0.55, 4.6, 29], "600 K": [0.049, 0.47, 4.2, 27], "900 K": [0.1, 0.41, 3.7, 26]}, "conductivity_over_relaxation_time_by_axis_1e18_per_ohm_m_s": {"a": {"300 K": [0.044, 0.43, 3.6, 17], "600 K": [0.037, 0.36, 3.0, 16], "900 K": [0.078, 0.29, 2.5, 14]}, "b": {"300 K": [0.059, 0.58, 5.0, 29], "600 K": [0.052, 0.51, 4.4, 29], "900 K": [0.11, 0.44, 3.9, 29]}, "c": {"300 K": [0.065, 0.63, 5.2, 40], "600 K": [0.057, 0.55, 5.0, 37], "900 K": [0.12, 0.5, 4.6, 34]}}, "undoped_seebeck_coefficient_microvolt_per_K": {"300 K": -118, "600 K": -48, "900 K": -42}, "undoped_seebeck_coefficient_with_scattering_by_density_of_states_microvolt_per_K": {"300 K": -509, "600 K": -272, "900 K": -167}, "undoped_seebeck_coefficient_by_axis_microvolt_per_K": {"a": {"300 K": -140, "600 K": -4, "900 K": 18}, "b": {"300 K": -255, "600 K": -94, "900 K": -55}, "c": {"300 K": -1, "600 K": -39, "900 K": -69}}, "undoped_conductivity_over_relaxation_time_1e18_per_ohm_m_s": {"300 K": 3.5e-06, "600 K": 0.0059, "900 K": 0.092}, "undoped_conductivity_over_relaxation_time_by_axis_1e18_per_ohm_m_s": {"a": {"300 K": 2.7e-06, "600 K": 0.0047, "900 K": 0.072}, "b": {"300 K": 3.3e-06, "600 K": 0.006, "900 K": 0.096}, "c": {"300 K": 4.4e-06, "600 K": 0.007, "900 K": 0.11}}, "undoped_carriers_of_each_sign_per_cm3": {"300 K": 34000000000000.0, "600 K": 6.7e+16, "900 K": 1.3e+18}, "fermi_level_above_the_conduction_band_bottom_eV": {"300 K": [-0.05, 0.01, 0.14, 0.38], "600 K": [-0.17, -0.05, 0.11, 0.37], "900 K": [-0.27, -0.14, 0.06, 0.36]}, "conductivity_mass_in_electron_masses": {"300 K": [0.5, 0.51, 0.61, 0.98], "600 K": [0.59, 0.59, 0.68, 1.0], "900 K": [0.7, 0.7, 0.77, 1.1]}, "seebeck_mass_in_electron_masses": {"300 K": [0.48, 0.48, 0.57, 1.2], "600 K": [0.56, 0.58, 0.69, 1.0], "900 K": [0.7, 0.71, 0.79, 0.98]}, "highest_power_factor_over_relaxation_time_1e10_W_per_m_K2_s": {"300 K": 4.5, "600 K": 13, "900 K": 22}, "doping_at_that_power_factor_per_cm3": {"300 K": 5e+20, "600 K": 5e+20, "900 K": 4e+20}, "seebeck_coefficient_at_that_power_factor_microvolt_per_K": {"300 K": -51, "600 K": -95, "900 K": -129}, "with_a_coefficient_of_at_least_100_microvolt_per_K": {"highest_power_factor_over_relaxation_time_1e10_W_per_m_K2_s": {"300 K": 2.7, "600 K": 13}, "doping_at_that_power_factor_per_cm3": {"300 K": 3e+19, "600 K": 4e+20}, "seebeck_coefficient_at_that_power_factor_microvolt_per_K": {"300 K": -126, "600 K": -100}}, "gap_of_these_bands_eV": 0.66}, "structure": {"cell": {"a": 20.419, "b": 6.906, "c": 13.525}, "sites": [["Sr", "8f", 0, 0.1888, 0.1466], ["Sr", "16g", 0.1758, 0.1968, 0.8702], ["Al", "8d", 0.4138, 0, 0], ["Sb", "8f", 0, 0.2126, 0.3929], ["Sb", "16g", 0.1605, 0.2114, 0.6223]], "relaxed_in": "r²SCAN+rVV10", "starting_structure": "a calculated one from the Materials Project"}, "ground_state": {"method": "r²SCAN+rVV10", "program": "dft", "energy_above_hull_meV_per_atom": 0, "magnetic_order": "none"}, "notes_on_the_results": {"notes": ["The undoped crystal's own electrons and holes change the coefficient by 10 μV/K or more up to 10¹⁹ per cm³ at 900 K, and the second set's often at heavier doping and lower temperature too. Those values hang on the gap, and on giving electrons and holes the same relaxation time. r²SCAN usually makes a gap too narrow. HSE06 gives these bands a gap of 0.83 eV.", "The bands have a gap of 0.66 eV, against a gap of 0.83 eV without spin–orbit coupling.", "The sums count the calculated bands' states within 1.2 eV of the band edges, with BoltzTraP2's limit on the Fermi function's argument (fd._FD_XMAX) set to 60. For the second set, our script finds the mean squared velocity at each energy in bins of 0.005 meV, on up to eight randomly shifted k-meshes.", "BoltzTraP2 interpolated the bands from 414 k-points that symmetry leaves distinct, and misses further points near the edges by about 1 meV. The crystal's lattice planes lie up to 13.5 Å apart, so each k-point near a band edge was put on a line of 16 across the zone, at right angles to those planes. As a check, the sums were repeated with lines of half as many, and with a Fourier series that is smoother from one line to the next, each time with other random shifts. That changes the given tables of Seebeck coefficients and conductivities by 3% or less, with a coefficient's size taken as at least 86 μV/K and at most 500.", "The undoped values hang on the gap, and the coefficient above all on the assumption that electrons and holes have the same relaxation time. At 300 and 600 K they hold only for a perfect crystal, since a real one's defects can outnumber so few carriers.", "The highest power factor is sought among the dopings of 10¹⁷ to 10²¹ per cm³ that give the coefficient the carriers' own sign, and leave the Fermi level within 0.5 eV of the gap. At 300 and 600 K its coefficient is under 100 μV/K in size, so the carriers' own conduction of heat would leave a poor thermoelectric.", "The remaining notes are on the crystal's structure and ground state.", "The ground state's band edges weren't searched for again with spin–orbit coupling, so its gap with that may be too wide."]}, "run_times": {"this_property": ["r²SCAN single point, 2 runs (28 atoms): 23 s (12 k-points) and 37 s (48 k-points) on 4 vCPUs.", "r²SCAN single point with band energies, 2 runs (28 atoms, 45 k-points): 31 s (bands at 4 k-points) and 2.0 min (bands at 49 k-points) on 4 vCPUs.", "r²SCAN+SOC single point with band energies, 3 runs (28 atoms, 24 k-points): from 92 s (bands at 35 k-points) to 4.8 min (bands at 61 k-points) on 16 vCPUs (Intel Xeon), summing to 8.3 min.", "r²SCAN+SOC single point with band energies, 3 runs (28 atoms, 24 k-points): from 5.7 min to 11 min (both of those: bands at 110 k-points) on 16 vCPUs (Intel Xeon), summing to 26 min.", "BoltzTraP2, band interpolation and Boltzmann transport, 3 runs (28 atoms, 21 bands): from 7 s (218 irreducible k-points) to 11 s (414 irreducible k-points) on 4 vCPUs (AMD EPYC), summing to 28 s.", "Together these used 9.4 vCPU-hours."]}}